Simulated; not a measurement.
{"material": "amorphous Si₇₇B₂₃ oxynitride with 50% N", "nominal_atomic_percent": {"B": 9.17, "N": 30.06, "O": 30.06, "Si": 30.7}, "how_its_cells_were_made": "The learned potential PET-MAD-S 1.6 cooled 6 melts of about 101 atoms (starting temperature 4000 to 4400 K) at 110 to 120 K/ps, with its pressure corrected to DFT's, to 45% of their starting temperature, and then to 300 K in a few ps. VASP, in r²SCAN+rVV10 without spin, then relaxed each glass's atoms and volume at 0 K. Springs kept the hot anions from pairing. So fast a quench leaves more disorder than a real glass has, and the composition may really crystallise or unmix.", "caution": "Some of these results are doubtful; see the notes after them.", "cell": "Number 1 of 6. One cell's values scatter about the glass's.", "atoms_in_the_cell": {"B": 9, "N": 31, "O": 31, "Si": 32}, "structure": {"method": "A learned potential's quench, last relaxed in r²SCAN+rVV10 by our DFT code.", "cubic_cell_side_angstrom": 10.759, "positions_angstrom": {"B": [[5.15, 0.83, 8.62], [0.75, 5.78, 3.52], [1.93, 0.86, 6.14], [8.9, 2.38, 6.65], [2.32, 9.7, 1.61], [2.56, 7.07, 6.5], [5.47, 10.75, 4.55], [6.41, 1.94, 6.7], [5.75, 4.27, 1.64]], "N": [[1.17, 8.74, 1.23], [1.07, 0.94, 9.22], [8.93, 3.15, 5.49], [2.92, 8.36, 9.82], [5.35, 2.87, 1.33], [10.42, 4.97, 3.92], [9.77, 2.38, 7.75], [5.38, 6.95, 10.03], [2.54, 0.09, 0.88], [1.61, 6.21, 6.54], [5.36, 8.78, 8.06], [3.9, 0.09, 8.74], [1.01, 4.33, 8.59], [5.36, 3.95, 9.4], [6.83, 5.98, 8.36], [8.18, 7.98, 8.86], [1.19, 2.4, 1.14], [3.41, 2.53, 9.62], [5.92, 1.22, 9.8], [2.97, 9.25, 2.89], [1.61, 6.6, 3.09], [4.78, 0.75, 3.53], [8.45, 7.39, 4.05], [3.46, 4.18, 7.29], [3.96, 7.04, 1.41], [5.4, 5.17, 2.73], [4.55, 9.92, 5.27], [6.15, 3.09, 5.95], [0.57, 0.5, 6.34], [6.42, 5.18, 0.72], [3.06, 5.49, 9.83]], "O": [[2.24, 0.54, 4.77], [2.69, 1.51, 7.04], [10.56, 9.11, 9.75], [6.94, 2.4, 3.44], [8.9, 6.22, 2.01], [5.39, 9.53, 10.59], [8.39, 9.27, 6.15], [3.97, 6.95, 4.03], [3.48, 7.96, 6.49], [5.5, 1.24, 7.37], [8.64, 6.7, 6.48], [9.26, 0.53, 4.73], [7.77, 1.34, 6.65], [5.35, 5.51, 5.61], [7.96, 10.16, 10.3], [6.8, 10.74, 4.7], [9.4, 10.57, 8.17], [9.15, 8.94, 1.87], [0.25, 2.16, 4.06], [6.69, 7.74, 1.91], [6.61, 0.5, 1.56], [9.8, 3.32, 10.22], [0.77, 6.94, 9.71], [7.7, 4.8, 4.04], [9.32, 5.13, 8.39], [0.27, 10.19, 3.41], [3.77, 4.07, 4.63], [10.49, 0.21, 0.91], [0.91, 3.69, 6.0], [6.27, 7.92, 5.74], [0.69, 5.02, 0.5]], "Si": [[0.14, 0.58, 4.58], [4.57, 5.46, 4.15], [5.03, 2.56, 10.4], [0.23, 3.49, 0.54], [6.52, 10.71, 0.04], [10.64, 0.84, 7.96], [1.76, 4.62, 7.01], [8.42, 6.41, 8.05], [8.9, 5.77, 3.59], [7.88, 7.82, 5.57], [7.38, 3.36, 4.67], [9.03, 9.43, 9.3], [10.61, 9.69, 1.9], [8.26, 7.71, 2.37], [4.96, 8.67, 6.37], [1.16, 0.9, 0.39], [10.55, 3.49, 4.85], [5.83, 1.63, 2.46], [3.73, 6.96, 10.48], [4.65, 4.09, 6.04], [6.14, 5.37, 9.8], [10.14, 3.77, 8.68], [1.37, 5.47, 9.84], [1.17, 8.4, 10.31], [3.72, 4.11, 8.99], [4.25, 9.36, 9.38], [3.01, 7.5, 2.8], [2.68, 1.27, 8.71], [3.46, 10.44, 3.99], [5.64, 6.51, 1.59], [8.1, 10.73, 5.6], [6.41, 7.64, 8.82]]}}, "density": {"method": "The volume that VASP's r²SCAN+rVV10 gave after the learned potential's quench.", "known_error": "It was 4% from the measured density (root mean square) in 45 oxide glasses and dense films.", "g_per_cm3": 2.57}, "thermal_conductivity": {"method": "Calculated by the harmonic theory of Allen and Feldman, in r²SCAN+rVV10 without spin, by our plane-wave PAW DFT code. That relaxed the cell's atoms again at its volume, to 0.003 eV/Å, and found its force constants by perturbation theory, at 500 eV and Γ. They were interpolated to 4×4×4 wavevectors, with the long-ranged forces of the Born charges. A mode's diffusivity sums its couplings to the others by the heat flux, and we gave that sum's delta function a Gaussian's standard deviation of 1.7 meV, which is four spacings of the lower half of the modes. The modes have Bose–Einstein statistics, and the structure is frozen at every temperature. Anharmonicity, the long free paths of sound waves, any electrons' heat and a film's interfaces are left out.", "known_error": "It usually reads low, and it failed its check on films. For about 55 bulk oxide glasses at room temperature, it gave a median 0.8 of the measured value, and 0.65 to 1.1 for eight in ten. About a quarter of those were measured as diffusivities, which we multiplied by our own heat capacities. For 19 oxide and nitride films the median was 0.8 too, but that range was 0.5 to 1.6, and it predicted the changes between one laboratory's films no better than assuming none. In–Zn and In–Ga–Zn oxides read 0.45 to 0.75, and no oxide of Hf or Zr could be checked. Other temperatures are nearly unchecked, and the cold values can be much lower still, as Si₃N₄'s was at 100 K.", "at_300_k_w_per_m_k": 1.06, "along_x_y_and_z_at_300_k_w_per_m_k": [1.06, 1.14, 0.971], "by_temperature_w_per_m_k": {"100 K": 0.426, "150 K": 0.652, "200 K": 0.824, "250 K": 0.955, "300 K": 1.06, "400 K": 1.19, "500 K": 1.28, "600 K": 1.34}}, "dielectric_response": {"method": "Perturbation theory in r²SCAN+rVV10 by our DFT code, on a shifted 2×2×2 mesh, with the ions' part from the harmonic modes at Γ. One soft mode can dominate that part in a cell.", "known_error": "These weren't themselves checked against measurements. In 356 oxide cells both constants were a median 2% above those of a method in VASP, whose static constant erred by about 25% against measured oxides. That one was 1.6 to 1.8 times too high for five of nine films with much La or Zr, and only 0.4 to 0.6 of the four highest measured constants, those of Nb₂O₅, SrTa₂O₆, LaLuO₃ and a bismuth borate.", "electronic_dielectric_constant": 3.05, "static_dielectric_constant": 6.0, "mean_born_charges_e": {"B": 1.96, "N": -2.11, "O": -1.81, "Si": 3.25}}, "notes_on_the_results": {"caution": ["In this cell, as last relaxed in r²SCAN+rVV10 by our DFT code, boron has only two neighbours within 2 Å at 2 of 9 sites. The learned potential's fast quench often leaves such atoms, which a real glass needn't have. In r²SCAN+rVV10, cells with them typically have a harmonic mode at 1,800 to 2,100 cm⁻¹, which cells without them lack."]}, "run_times": ["r²SCAN+rVV10 relaxation, perturbation theory with a field and Allen–Feldman sums in our DFT code (103 atoms): 503 s on 16 vCPUs (AMD EPYC)."]}